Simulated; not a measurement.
{"formula": "K2ZnNiF6", "space_group": "Fm-3m", "property": "effective masses", "method": {"name": "r²SCAN+U without spin–orbit coupling or phonons, as the bare bands' conductivity masses, averaged over each edge's carriers at 300 K", "program": "The DFT code and BoltzTraP2 26.3.1", "known_error": "We have no test on magnets, whose masses depend strongly on the functional and the U."}, "notes": ["The distance to the next band is the least at one k-point, among the states within 0.1 eV of the edge.", "The masses are averaged over magnetic domains.", "The moments are held in their order, which a real crystal may have lost at 300 K. Another order, even of nearly the same energy, can halve or double a heavy mass.", "These masses can depend strongly on the U, and with the same U two codes differed by a quarter in one of our tests. Real carriers in such a crystal may hop as small polarons, which are left out.", "The remaining notes are on the crystal's structure and ground state.", "In our tests on five chlorides and bromides, the gap in r²SCAN with a U was up to 1.5 eV too narrow. We have tested no fluoride, whose gap may be several eV too narrow.", "r²SCAN+U can choose the wrong magnetic order, or give one to a crystal that really has none."], "caution": "The crystal's structure or ground state is in some doubt; see the notes after the results.", "values": {"electron_mass_mₑ": 2.8, "electron_density_of_states_mass_mₑ": 4.3, "effective_density_of_conduction_states_at_300_K_per_cm3": 2.3e+20, "distance_to_the_next_conduction_band_of_its_spin_eV": 0.22, "hole_mass_mₑ": 1.2, "hole_density_of_states_mass_mₑ": 2.6, "effective_density_of_valence_states_at_300_K_per_cm3": 1.1e+20, "distance_to_the_next_valence_band_of_its_spin_eV": 0.42}, "structure": {"cell": {"a": 8.056}, "sites": [["K", "8c", 0.25, 0.25, 0.25], ["Zn", "4a", 0, 0, 0], ["Ni", "4b", 0.5, 0.5, 0.5], ["F", "24e", 0.2509, 0, 0]], "relaxed_in": "r²SCAN+U (U = 2.4 eV on Ni)", "starting_structure": "a calculated one from the Alexandria database"}, "ground_state": {"method": "r²SCAN+U", "program": "dft", "energy_above_hull_meV_per_atom": 3, "magnetic_order": "antiferromagnetic"}, "notes_on_the_results": {"notes": ["The magnetic cell is twice as large as the crystal's primitive cell. That folds the bands, so the next band can be the same one, brought from another wavevector.", "The remaining notes are on the crystal's structure and ground state.", "In rougher runs, whose k-points may differ, another magnetic order lies only 1.0 meV per Ni above the one that is given, and has a gap in r²SCAN+U that is about 0.4 eV wider."]}, "run_times": {"this_property": ["r²SCAN+U single point with band energies, 6 runs (20 atoms, 216 k-points, spin-polarised): from 14 s (bands at 30 k-points) to 36 s (bands at 179 k-points) on 16 vCPUs, summing to 2.7 min.", "BoltzTraP2, band interpolation and Boltzmann transport (20 atoms, 6 bands, 325 irreducible k-points): 4 s on 4 vCPUs (AMD EPYC).", "Together these used 43 vCPU-minutes."]}}